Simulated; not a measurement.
{"series": "Quadrupole couplings: single H atoms in oxygen vacancies in amorphous In–Ga–Zn oxides with Ga:Zn = 1:1", "what_changes": "In's share of the cations, and the rate of cooling where the members' names differ in it", "about": "These values are gathered from the members' own records, and the series may have further members that aren't given here. A pair of members is compared in the methods that have both. The methods disagree on it if two put it in opposite orders, each by more than any stated margin, and it's otherwise too close to tell if one is within that margin. Signs are counted likewise. A percentage is null where the mean size is within the margin. Agreement between methods doesn't show that they're right.", "quantities": [{"quantity": "the mean over a film of the size of ²H's C_Q at an H on metal at charge +1, in MHz", "methods_and_checks": ["Plane-wave PAW DFT in VASP 6.6.1, with the potentials In_d, Ga_d_GW, Zn, O and H, at 450 eV, in a periodic amorphous cell of about 72 metal atoms, made self-consistent at the one k-point (¼, ¼, ¼). Each run begins with a rough one in PBEsol, which in a charged cell gives a BRMIX warning, as it starts from neutral atoms. Every run is a single point at a structure that r²SCAN relaxed in our DFT code, in a cell that a learned potential had quenched. A defect's structure is a minimum from a search about one site. It needn't be the lowest there, nor its charge the stable one. The cell has one defect for about 100 O, and a uniform background cancels any charge. Its O are matched to the perfect film's by the least movement, which also names any vacant site, and a distance from the defect is from the nearest of that site and its H. r²SCAN and LAK are meta-GGAs, and HSE06 is a screened hybrid. A quadrupole coupling, as NMR sees it, is C_Q = eQV_zz/h, where V_zz is the largest principal value in size of the electric field gradient at the nucleus, with the atoms at rest and no spin. η is that tensor's asymmetry, from 0 to 1, and near 1 the sign of C_Q means little. Q is 2.85783 for ²H, −25.58 for ¹⁷O, 772 for ¹¹⁵In, 107 for ⁷¹Ga and 122 for ⁶⁷Zn, in mb (Pyykkö, Mol. Phys. 116, 1328, 2018), the last good to 8%. The cores are frozen, so their polarisation is left out. The atoms described are any H, any hydroxyl's O, the nearest metal to any H on metal and, where electrons are trapped, the nearby metal or pair of metals whose spheres gain most s electrons in r²SCAN. Beside an H, those must also match the metals that hold the electrons in our DFT code. If that leaves no O or no metal, the most changed one is added, which is that within 4 Å whose 1s level the defect moves most, up or down. In, Ga and Zn count as bonded to O within 2.65, 2.35 and 2.5 Å, and to H within 2.45, 2.2 and 2.25, and H to O within 1.3. Against PySCF's r²SCAN with all electrons in 11 small molecules, the gradients at In, Ga and Zn were on average 10 to 12% too small with the usual potentials, and 2 to 4% with semicore ones, which free the next s and p shells. With either they were about 4% too small at O, and 3% too large at H. In four cells of amorphous InGaZnO₄, semicore potentials raised In's by 10%, Ga's by 9% and Zn's by 4%. No value here is corrected for that. In five defects' cells with the usual potentials, a cutoff of 600 eV or four k-points moved an element's in r²SCAN by under 1% on average. No larger cell was tried, and no second code has repeated a film. Against seven measured couplings of Zn, Ga and O in crystalline oxides and hydroxides, r²SCAN's median miss was 20%, which misses our bar of 15%, LAK's 20% and HSE06's 18%. r²SCAN's were 20 to 26% too small at three Ga, 43% at the one Zn, and up to 17% too large at three O. With semicore potentials, which we tried afterwards, its median miss was 18%. We found none at In or H, or in a film. Sites with no such form, which can be most of them, give no value. Two sites that lead to one form count once, and a quantity is over those that have it in all its methods. The methods share their atoms, so they can agree on a difference that is only the sample's scatter."], "members": [{"member": "In:Ga:Zn = 0:1:1, cooled at 10 K/ps", "note": "Over 24 values, with a standard error of about 0.003. In 3, the form leaves a lasting rearrangement of the film.", "r²SCAN": 0.071, "LAK": 0.073, "HSE06": 0.073}, {"member": "In:Ga:Zn = 1:1:1, cooled at 10 K/ps", "note": "Over 48 values, with a standard error of about 0.002. In 10, the form leaves a lasting rearrangement of the film. In 4, the form lies over another that a wider search found at its site. In 2, the form relaxes to another structure in HSE06.", "r²SCAN": 0.056, "LAK": 0.058, "HSE06": 0.058}, {"member": "In:Ga:Zn = 2:1:1, cooled at 10 K/ps", "note": "Over 24 values, with a standard error of about 0.004. In 4, the form leaves a lasting rearrangement of the film.", "r²SCAN": 0.052, "LAK": 0.054, "HSE06": 0.053}, {"member": "In:Ga:Zn = 3:1:1, cooled at 10 K/ps", "note": "Over 24 values, with a standard error of about 0.004. In 4, the form leaves a lasting rearrangement of the film.", "r²SCAN": 0.052, "LAK": 0.054, "HSE06": 0.053}, {"member": "In:Ga:Zn = 4:1:1, cooled at 10 K/ps", "note": "Over 21 values, with a standard error of about 0.004. In 1, the form lies over another that a wider search found at its site. In 1, the form leaves a lasting rearrangement of the film.", "r²SCAN": 0.043, "LAK": 0.044, "HSE06": 0.044}, {"member": "In:Ga:Zn = 10:1:1, cooled at 30 K/ps", "note": "Over 21 values, with a standard error of about 0.003. In 1, the form lies over another that a wider search found at its site. In 2, the form relaxes to another structure in HSE06.", "r²SCAN": 0.052, "LAK": 0.054, "HSE06": 0.054}], "agreement": {"margin": 0.006, "all methods": {"on_each_member's_sign": {"agree": 6, "disagree": 0}, "on_each_pair's_order": {"agree": 9, "disagree": 0, "too_close_to_tell": 6}}, "LAK against r²SCAN": {"on_each_member's_sign": {"agree": 6, "disagree": 0}, "on_each_pair's_order": {"agree": 9, "disagree": 0, "too_close_to_tell": 6}, "mean_difference": 0.00183, "mean_absolute_difference_as_percent_of_the_mean_size": 3.4, "mean_absolute_difference_in_changes_between_members_as_percent_of_their_mean_size": 3.3}, "HSE06 against r²SCAN": {"on_each_member's_sign": {"agree": 6, "disagree": 0}, "on_each_pair's_order": {"agree": 9, "disagree": 0, "too_close_to_tell": 6}, "mean_difference": 0.0015, "mean_absolute_difference_as_percent_of_the_mean_size": 2.8, "mean_absolute_difference_in_changes_between_members_as_percent_of_their_mean_size": 5.9}}}, {"quantity": "the mean over a film of the size of ²H's C_Q at an H on metal at charge −1 (with two electrons trapped on metals), in MHz", "methods_and_checks": ["Plane-wave PAW DFT in VASP 6.6.1, with the potentials In_d, Ga_d_GW, Zn, O and H, at 450 eV, in a periodic amorphous cell of about 72 metal atoms, made self-consistent at the one k-point (¼, ¼, ¼). Each run begins with a rough one in PBEsol, which in a charged cell gives a BRMIX warning, as it starts from neutral atoms. Every run is a single point at a structure that r²SCAN relaxed in our DFT code, in a cell that a learned potential had quenched. A defect's structure is a minimum from a search about one site. It needn't be the lowest there, nor its charge the stable one. The cell has one defect for about 100 O, and a uniform background cancels any charge. Its O are matched to the perfect film's by the least movement, which also names any vacant site, and a distance from the defect is from the nearest of that site and its H. r²SCAN and LAK are meta-GGAs, and HSE06 is a screened hybrid. A quadrupole coupling, as NMR sees it, is C_Q = eQV_zz/h, where V_zz is the largest principal value in size of the electric field gradient at the nucleus, with the atoms at rest and no spin. η is that tensor's asymmetry, from 0 to 1, and near 1 the sign of C_Q means little. Q is 2.85783 for ²H, −25.58 for ¹⁷O, 772 for ¹¹⁵In, 107 for ⁷¹Ga and 122 for ⁶⁷Zn, in mb (Pyykkö, Mol. Phys. 116, 1328, 2018), the last good to 8%. The cores are frozen, so their polarisation is left out. The atoms described are any H, any hydroxyl's O, the nearest metal to any H on metal and, where electrons are trapped, the nearby metal or pair of metals whose spheres gain most s electrons in r²SCAN. Beside an H, those must also match the metals that hold the electrons in our DFT code. If that leaves no O or no metal, the most changed one is added, which is that within 4 Å whose 1s level the defect moves most, up or down. In, Ga and Zn count as bonded to O within 2.65, 2.35 and 2.5 Å, and to H within 2.45, 2.2 and 2.25, and H to O within 1.3. Against PySCF's r²SCAN with all electrons in 11 small molecules, the gradients at In, Ga and Zn were on average 10 to 12% too small with the usual potentials, and 2 to 4% with semicore ones, which free the next s and p shells. With either they were about 4% too small at O, and 3% too large at H. In four cells of amorphous InGaZnO₄, semicore potentials raised In's by 10%, Ga's by 9% and Zn's by 4%. No value here is corrected for that. In five defects' cells with the usual potentials, a cutoff of 600 eV or four k-points moved an element's in r²SCAN by under 1% on average. No larger cell was tried, and no second code has repeated a film. Against seven measured couplings of Zn, Ga and O in crystalline oxides and hydroxides, r²SCAN's median miss was 20%, which misses our bar of 15%, LAK's 20% and HSE06's 18%. r²SCAN's were 20 to 26% too small at three Ga, 43% at the one Zn, and up to 17% too large at three O. With semicore potentials, which we tried afterwards, its median miss was 18%. We found none at In or H, or in a film. Sites with no such form, which can be most of them, give no value. Two sites that lead to one form count once, and a quantity is over those that have it in all its methods. The methods share their atoms, so they can agree on a difference that is only the sample's scatter."], "members": [{"member": "In:Ga:Zn = 0:1:1, cooled at 10 K/ps", "note": "Over 27 values, with a standard error of about 0.002. In 27, the form is of a sort that in HSE06 is almost never as stable as charge +1, except in Ga-rich films with no In. In 8, the form lies over another that a wider search found at its site. In 3, the form is shallow in r²SCAN, and may ionise in a larger cell. In 3, the form leaves a lasting rearrangement of the film. In 1, the form relaxes to another structure in HSE06.", "r²SCAN": 0.07, "LAK": 0.073, "HSE06": 0.072}, {"member": "In:Ga:Zn = 1:1:1, cooled at 10 K/ps", "note": "Over 66 values, with a standard error of about 0.002. In 13, the form leaves a lasting rearrangement of the film. In 44, the form lies over another that a wider search found at its site. In 66, the form is of a sort that in HSE06 is almost never as stable as charge +1, except in Ga-rich films with no In. In 36, the form is shallow in r²SCAN, and may ionise in a larger cell. In 2, the form relaxes to another structure in HSE06.", "r²SCAN": 0.066, "LAK": 0.068, "HSE06": 0.067}, {"member": "In:Ga:Zn = 2:1:1, cooled at 10 K/ps", "note": "Over 34 values, with a standard error of about 0.003. In 26, the form is shallow in r²SCAN, and may ionise in a larger cell. In 21, the form lies over another that a wider search found at its site. In 34, the form is of a sort that in HSE06 is almost never as stable as charge +1, except in Ga-rich films with no In. In 6, the form leaves a lasting rearrangement of the film. In 3, the form relaxes to another structure in HSE06.", "r²SCAN": 0.059, "LAK": 0.062, "HSE06": 0.061}, {"member": "In:Ga:Zn = 3:1:1, cooled at 10 K/ps", "note": "Over 30 values, with a standard error of about 0.003. In 23, the form is shallow in r²SCAN, and may ionise in a larger cell. In 30, the form is of a sort that in HSE06 is almost never as stable as charge +1, except in Ga-rich films with no In. In 17, the form lies over another that a wider search found at its site. In 4, the form leaves a lasting rearrangement of the film. In 1, the form relaxes to another structure in HSE06.", "r²SCAN": 0.06, "LAK": 0.062, "HSE06": 0.061}, {"member": "In:Ga:Zn = 4:1:1, cooled at 10 K/ps", "note": "Over 23 values, with a standard error of about 0.004. In 16, the form is shallow in r²SCAN, and may ionise in a larger cell. In 23, the form is of a sort that in HSE06 is almost never as stable as charge +1, except in Ga-rich films with no In. In 2, the form relaxes to another structure in HSE06. In 13, the form lies over another that a wider search found at its site. In 6, the form leaves a lasting rearrangement of the film.", "r²SCAN": 0.059, "LAK": 0.062, "HSE06": 0.061}, {"member": "In:Ga:Zn = 10:1:1, cooled at 30 K/ps", "note": "Over 23 values, with a standard error of about 0.003. In 21, the form is shallow in r²SCAN, and may ionise in a larger cell. In 12, the form lies over another that a wider search found at its site. In 23, the form is of a sort that in HSE06 is almost never as stable as charge +1, except in Ga-rich films with no In. In 6, the form leaves a lasting rearrangement of the film. In 1, the form relaxes to another structure in HSE06.", "r²SCAN": 0.054, "LAK": 0.057, "HSE06": 0.056}], "agreement": {"margin": 0.005, "all methods": {"on_each_member's_sign": {"agree": 6, "disagree": 0}, "on_each_pair's_order": {"agree": 8, "disagree": 0, "too_close_to_tell": 7}}, "LAK against r²SCAN": {"on_each_member's_sign": {"agree": 6, "disagree": 0}, "on_each_pair's_order": {"agree": 8, "disagree": 0, "too_close_to_tell": 7}, "mean_difference": 0.00267, "mean_absolute_difference_as_percent_of_the_mean_size": 4.3, "mean_absolute_difference_in_changes_between_members_as_percent_of_their_mean_size": 7.8}, "HSE06 against r²SCAN": {"on_each_member's_sign": {"agree": 6, "disagree": 0}, "on_each_pair's_order": {"agree": 8, "disagree": 0, "too_close_to_tell": 7}, "mean_difference": 0.00167, "mean_absolute_difference_as_percent_of_the_mean_size": 2.7, "mean_absolute_difference_in_changes_between_members_as_percent_of_their_mean_size": 7.8}}}, {"quantity": "the mean over a film of the size of ¹⁷O's C_Q at the most changed O within 4 Å at charge +1, in MHz", "methods_and_checks": ["Plane-wave PAW DFT in VASP 6.6.1, with the potentials In_d, Ga_d_GW, Zn, O and H, at 450 eV, in a periodic amorphous cell of about 72 metal atoms, made self-consistent at the one k-point (¼, ¼, ¼). Each run begins with a rough one in PBEsol, which in a charged cell gives a BRMIX warning, as it starts from neutral atoms. Every run is a single point at a structure that r²SCAN relaxed in our DFT code, in a cell that a learned potential had quenched. A defect's structure is a minimum from a search about one site. It needn't be the lowest there, nor its charge the stable one. The cell has one defect for about 100 O, and a uniform background cancels any charge. Its O are matched to the perfect film's by the least movement, which also names any vacant site, and a distance from the defect is from the nearest of that site and its H. r²SCAN and LAK are meta-GGAs, and HSE06 is a screened hybrid. A quadrupole coupling, as NMR sees it, is C_Q = eQV_zz/h, where V_zz is the largest principal value in size of the electric field gradient at the nucleus, with the atoms at rest and no spin. η is that tensor's asymmetry, from 0 to 1, and near 1 the sign of C_Q means little. Q is 2.85783 for ²H, −25.58 for ¹⁷O, 772 for ¹¹⁵In, 107 for ⁷¹Ga and 122 for ⁶⁷Zn, in mb (Pyykkö, Mol. Phys. 116, 1328, 2018), the last good to 8%. The cores are frozen, so their polarisation is left out. The atoms described are any H, any hydroxyl's O, the nearest metal to any H on metal and, where electrons are trapped, the nearby metal or pair of metals whose spheres gain most s electrons in r²SCAN. Beside an H, those must also match the metals that hold the electrons in our DFT code. If that leaves no O or no metal, the most changed one is added, which is that within 4 Å whose 1s level the defect moves most, up or down. In, Ga and Zn count as bonded to O within 2.65, 2.35 and 2.5 Å, and to H within 2.45, 2.2 and 2.25, and H to O within 1.3. Against PySCF's r²SCAN with all electrons in 11 small molecules, the gradients at In, Ga and Zn were on average 10 to 12% too small with the usual potentials, and 2 to 4% with semicore ones, which free the next s and p shells. With either they were about 4% too small at O, and 3% too large at H. In four cells of amorphous InGaZnO₄, semicore potentials raised In's by 10%, Ga's by 9% and Zn's by 4%. No value here is corrected for that. In five defects' cells with the usual potentials, a cutoff of 600 eV or four k-points moved an element's in r²SCAN by under 1% on average. No larger cell was tried, and no second code has repeated a film. Against seven measured couplings of Zn, Ga and O in crystalline oxides and hydroxides, r²SCAN's median miss was 20%, which misses our bar of 15%, LAK's 20% and HSE06's 18%. r²SCAN's were 20 to 26% too small at three Ga, 43% at the one Zn, and up to 17% too large at three O. With semicore potentials, which we tried afterwards, its median miss was 18%. We found none at In or H, or in a film. Sites with no such form, which can be most of them, give no value. Two sites that lead to one form count once, and a quantity is over those that have it in all its methods. The methods share their atoms, so they can agree on a difference that is only the sample's scatter."], "members": [{"member": "In:Ga:Zn = 0:1:1, cooled at 10 K/ps", "note": "Over 24 values, with a standard error of about 0.30. In 3, the form leaves a lasting rearrangement of the film.", "r²SCAN": 4.47, "LAK": 4.2, "HSE06": 4.63}, {"member": "In:Ga:Zn = 1:1:1, cooled at 10 K/ps", "note": "Over 48 values, with a standard error of about 0.22. In 10, the form leaves a lasting rearrangement of the film. In 4, the form lies over another that a wider search found at its site. In 2, the form relaxes to another structure in HSE06.", "r²SCAN": 3.58, "LAK": 3.36, "HSE06": 3.72}, {"member": "In:Ga:Zn = 2:1:1, cooled at 10 K/ps", "note": "Over 24 values, with a standard error of about 0.28. In 4, the form leaves a lasting rearrangement of the film.", "r²SCAN": 3.02, "LAK": 2.85, "HSE06": 3.15}, {"member": "In:Ga:Zn = 3:1:1, cooled at 10 K/ps", "note": "Over 24 values, with a standard error of about 0.26. In 4, the form leaves a lasting rearrangement of the film.", "r²SCAN": 3.32, "LAK": 3.09, "HSE06": 3.47}, {"member": "In:Ga:Zn = 4:1:1, cooled at 10 K/ps", "note": "Over 21 values, with a standard error of about 0.32. In 1, the form lies over another that a wider search found at its site. In 1, the form leaves a lasting rearrangement of the film.", "r²SCAN": 3.47, "LAK": 3.25, "HSE06": 3.64}, {"member": "In:Ga:Zn = 10:1:1, cooled at 30 K/ps", "note": "Over 21 values, with a standard error of about 0.35. In 1, the form lies over another that a wider search found at its site. In 2, the form relaxes to another structure in HSE06.", "r²SCAN": 3.42, "LAK": 3.17, "HSE06": 3.6}], "agreement": {"margin": 0.49, "all methods": {"on_each_member's_sign": {"agree": 6, "disagree": 0}, "on_each_pair's_order": {"agree": 6, "disagree": 0, "too_close_to_tell": 9}}, "LAK against r²SCAN": {"on_each_member's_sign": {"agree": 6, "disagree": 0}, "on_each_pair's_order": {"agree": 6, "disagree": 0, "too_close_to_tell": 9}, "mean_difference": -0.227, "mean_absolute_difference_as_percent_of_the_mean_size": 6.4, "mean_absolute_difference_in_changes_between_members_as_percent_of_their_mean_size": 7.4}, "HSE06 against r²SCAN": {"on_each_member's_sign": {"agree": 6, "disagree": 0}, "on_each_pair's_order": {"agree": 6, "disagree": 0, "too_close_to_tell": 9}, "mean_difference": 0.155, "mean_absolute_difference_as_percent_of_the_mean_size": 4.4, "mean_absolute_difference_in_changes_between_members_as_percent_of_their_mean_size": 4.3}}}, {"quantity": "the mean over a film of the size of ¹⁷O's C_Q at the most changed O within 4 Å at charge −1 (with two electrons trapped on metals), in MHz", "methods_and_checks": ["Plane-wave PAW DFT in VASP 6.6.1, with the potentials In_d, Ga_d_GW, Zn, O and H, at 450 eV, in a periodic amorphous cell of about 72 metal atoms, made self-consistent at the one k-point (¼, ¼, ¼). Each run begins with a rough one in PBEsol, which in a charged cell gives a BRMIX warning, as it starts from neutral atoms. Every run is a single point at a structure that r²SCAN relaxed in our DFT code, in a cell that a learned potential had quenched. A defect's structure is a minimum from a search about one site. It needn't be the lowest there, nor its charge the stable one. The cell has one defect for about 100 O, and a uniform background cancels any charge. Its O are matched to the perfect film's by the least movement, which also names any vacant site, and a distance from the defect is from the nearest of that site and its H. r²SCAN and LAK are meta-GGAs, and HSE06 is a screened hybrid. A quadrupole coupling, as NMR sees it, is C_Q = eQV_zz/h, where V_zz is the largest principal value in size of the electric field gradient at the nucleus, with the atoms at rest and no spin. η is that tensor's asymmetry, from 0 to 1, and near 1 the sign of C_Q means little. Q is 2.85783 for ²H, −25.58 for ¹⁷O, 772 for ¹¹⁵In, 107 for ⁷¹Ga and 122 for ⁶⁷Zn, in mb (Pyykkö, Mol. Phys. 116, 1328, 2018), the last good to 8%. The cores are frozen, so their polarisation is left out. The atoms described are any H, any hydroxyl's O, the nearest metal to any H on metal and, where electrons are trapped, the nearby metal or pair of metals whose spheres gain most s electrons in r²SCAN. Beside an H, those must also match the metals that hold the electrons in our DFT code. If that leaves no O or no metal, the most changed one is added, which is that within 4 Å whose 1s level the defect moves most, up or down. In, Ga and Zn count as bonded to O within 2.65, 2.35 and 2.5 Å, and to H within 2.45, 2.2 and 2.25, and H to O within 1.3. Against PySCF's r²SCAN with all electrons in 11 small molecules, the gradients at In, Ga and Zn were on average 10 to 12% too small with the usual potentials, and 2 to 4% with semicore ones, which free the next s and p shells. With either they were about 4% too small at O, and 3% too large at H. In four cells of amorphous InGaZnO₄, semicore potentials raised In's by 10%, Ga's by 9% and Zn's by 4%. No value here is corrected for that. In five defects' cells with the usual potentials, a cutoff of 600 eV or four k-points moved an element's in r²SCAN by under 1% on average. No larger cell was tried, and no second code has repeated a film. Against seven measured couplings of Zn, Ga and O in crystalline oxides and hydroxides, r²SCAN's median miss was 20%, which misses our bar of 15%, LAK's 20% and HSE06's 18%. r²SCAN's were 20 to 26% too small at three Ga, 43% at the one Zn, and up to 17% too large at three O. With semicore potentials, which we tried afterwards, its median miss was 18%. We found none at In or H, or in a film. Sites with no such form, which can be most of them, give no value. Two sites that lead to one form count once, and a quantity is over those that have it in all its methods. The methods share their atoms, so they can agree on a difference that is only the sample's scatter."], "members": [{"member": "In:Ga:Zn = 0:1:1, cooled at 10 K/ps", "note": "Over 27 values, with a standard error of about 0.25. In 27, the form is of a sort that in HSE06 is almost never as stable as charge +1, except in Ga-rich films with no In. In 8, the form lies over another that a wider search found at its site. In 3, the form is shallow in r²SCAN, and may ionise in a larger cell. In 3, the form leaves a lasting rearrangement of the film. In 1, the form relaxes to another structure in HSE06.", "r²SCAN": 4.54, "LAK": 4.27, "HSE06": 4.7}, {"member": "In:Ga:Zn = 1:1:1, cooled at 10 K/ps", "note": "Over 66 values, with a standard error of about 0.15. In 13, the form leaves a lasting rearrangement of the film. In 44, the form lies over another that a wider search found at its site. In 66, the form is of a sort that in HSE06 is almost never as stable as charge +1, except in Ga-rich films with no In. In 36, the form is shallow in r²SCAN, and may ionise in a larger cell. In 2, the form relaxes to another structure in HSE06.", "r²SCAN": 3.83, "LAK": 3.6, "HSE06": 4.0}, {"member": "In:Ga:Zn = 2:1:1, cooled at 10 K/ps", "note": "Over 34 values, with a standard error of about 0.22. In 26, the form is shallow in r²SCAN, and may ionise in a larger cell. In 21, the form lies over another that a wider search found at its site. In 34, the form is of a sort that in HSE06 is almost never as stable as charge +1, except in Ga-rich films with no In. In 6, the form leaves a lasting rearrangement of the film. In 3, the form relaxes to another structure in HSE06.", "r²SCAN": 4.0, "LAK": 3.76, "HSE06": 4.17}, {"member": "In:Ga:Zn = 3:1:1, cooled at 10 K/ps", "note": "Over 30 values, with a standard error of about 0.23. In 23, the form is shallow in r²SCAN, and may ionise in a larger cell. In 30, the form is of a sort that in HSE06 is almost never as stable as charge +1, except in Ga-rich films with no In. In 17, the form lies over another that a wider search found at its site. In 4, the form leaves a lasting rearrangement of the film. In 1, the form relaxes to another structure in HSE06.", "r²SCAN": 3.61, "LAK": 3.39, "HSE06": 3.8}, {"member": "In:Ga:Zn = 4:1:1, cooled at 10 K/ps", "note": "Over 23 values, with a standard error of about 0.30. In 16, the form is shallow in r²SCAN, and may ionise in a larger cell. In 23, the form is of a sort that in HSE06 is almost never as stable as charge +1, except in Ga-rich films with no In. In 2, the form relaxes to another structure in HSE06. In 13, the form lies over another that a wider search found at its site. In 6, the form leaves a lasting rearrangement of the film.", "r²SCAN": 3.78, "LAK": 3.53, "HSE06": 3.97}, {"member": "In:Ga:Zn = 10:1:1, cooled at 30 K/ps", "note": "Over 23 values, with a standard error of about 0.33. In 21, the form is shallow in r²SCAN, and may ionise in a larger cell. In 12, the form lies over another that a wider search found at its site. In 23, the form is of a sort that in HSE06 is almost never as stable as charge +1, except in Ga-rich films with no In. In 6, the form leaves a lasting rearrangement of the film. In 1, the form relaxes to another structure in HSE06.", "r²SCAN": 3.62, "LAK": 3.35, "HSE06": 3.8}], "agreement": {"margin": 0.47, "all methods": {"on_each_member's_sign": {"agree": 6, "disagree": 0}, "on_each_pair's_order": {"agree": 5, "disagree": 0, "too_close_to_tell": 10}}, "LAK against r²SCAN": {"on_each_member's_sign": {"agree": 6, "disagree": 0}, "on_each_pair's_order": {"agree": 5, "disagree": 0, "too_close_to_tell": 10}, "mean_difference": -0.247, "mean_absolute_difference_as_percent_of_the_mean_size": 6.3, "mean_absolute_difference_in_changes_between_members_as_percent_of_their_mean_size": null}, "HSE06 against r²SCAN": {"on_each_member's_sign": {"agree": 6, "disagree": 0}, "on_each_pair's_order": {"agree": 5, "disagree": 0, "too_close_to_tell": 10}, "mean_difference": 0.177, "mean_absolute_difference_as_percent_of_the_mean_size": 4.5, "mean_absolute_difference_in_changes_between_members_as_percent_of_their_mean_size": null}}}, {"quantity": "the mean over a film of the size of ⁶⁷Zn's C_Q at a metal with a share of the trapped electrons at charge −1 (with two electrons trapped on metals), in MHz", "methods_and_checks": ["Plane-wave PAW DFT in VASP 6.6.1, with the potentials In_d, Ga_d_GW, Zn, O and H, at 450 eV, in a periodic amorphous cell of about 72 metal atoms, made self-consistent at the one k-point (¼, ¼, ¼). Each run begins with a rough one in PBEsol, which in a charged cell gives a BRMIX warning, as it starts from neutral atoms. Every run is a single point at a structure that r²SCAN relaxed in our DFT code, in a cell that a learned potential had quenched. A defect's structure is a minimum from a search about one site. It needn't be the lowest there, nor its charge the stable one. The cell has one defect for about 100 O, and a uniform background cancels any charge. Its O are matched to the perfect film's by the least movement, which also names any vacant site, and a distance from the defect is from the nearest of that site and its H. r²SCAN and LAK are meta-GGAs, and HSE06 is a screened hybrid. A quadrupole coupling, as NMR sees it, is C_Q = eQV_zz/h, where V_zz is the largest principal value in size of the electric field gradient at the nucleus, with the atoms at rest and no spin. η is that tensor's asymmetry, from 0 to 1, and near 1 the sign of C_Q means little. Q is 2.85783 for ²H, −25.58 for ¹⁷O, 772 for ¹¹⁵In, 107 for ⁷¹Ga and 122 for ⁶⁷Zn, in mb (Pyykkö, Mol. Phys. 116, 1328, 2018), the last good to 8%. The cores are frozen, so their polarisation is left out. The atoms described are any H, any hydroxyl's O, the nearest metal to any H on metal and, where electrons are trapped, the nearby metal or pair of metals whose spheres gain most s electrons in r²SCAN. Beside an H, those must also match the metals that hold the electrons in our DFT code. If that leaves no O or no metal, the most changed one is added, which is that within 4 Å whose 1s level the defect moves most, up or down. In, Ga and Zn count as bonded to O within 2.65, 2.35 and 2.5 Å, and to H within 2.45, 2.2 and 2.25, and H to O within 1.3. Against PySCF's r²SCAN with all electrons in 11 small molecules, the gradients at In, Ga and Zn were on average 10 to 12% too small with the usual potentials, and 2 to 4% with semicore ones, which free the next s and p shells. With either they were about 4% too small at O, and 3% too large at H. In four cells of amorphous InGaZnO₄, semicore potentials raised In's by 10%, Ga's by 9% and Zn's by 4%. No value here is corrected for that. In five defects' cells with the usual potentials, a cutoff of 600 eV or four k-points moved an element's in r²SCAN by under 1% on average. No larger cell was tried, and no second code has repeated a film. Against seven measured couplings of Zn, Ga and O in crystalline oxides and hydroxides, r²SCAN's median miss was 20%, which misses our bar of 15%, LAK's 20% and HSE06's 18%. r²SCAN's were 20 to 26% too small at three Ga, 43% at the one Zn, and up to 17% too large at three O. With semicore potentials, which we tried afterwards, its median miss was 18%. We found none at In or H, or in a film. Sites with no such form, which can be most of them, give no value. Two sites that lead to one form count once, and a quantity is over those that have it in all its methods. The methods share their atoms, so they can agree on a difference that is only the sample's scatter."], "members": [{"member": "In:Ga:Zn = 0:1:1, cooled at 10 K/ps", "note": "Over 23 values, with a standard error of about 2.2. In 23, the form is of a sort that in HSE06 is almost never as stable as charge +1, except in Ga-rich films with no In. In 9, the form lies over another that a wider search found at its site. In 6, the form is shallow in r²SCAN, and may ionise in a larger cell. In 2, the form leaves a lasting rearrangement of the film. In 2, the form relaxes to another structure in HSE06.", "r²SCAN": 28.1, "LAK": 28.7, "HSE06": 29.3}, {"member": "In:Ga:Zn = 1:1:1, cooled at 10 K/ps", "note": "Over 27 values, with a standard error of about 1.9. In 7, the form leaves a lasting rearrangement of the film. In 17, the form lies over another that a wider search found at its site. In 27, the form is of a sort that in HSE06 is almost never as stable as charge +1, except in Ga-rich films with no In. In 13, the form is shallow in r²SCAN, and may ionise in a larger cell.", "r²SCAN": 21.5, "LAK": 22.1, "HSE06": 22.3}, {"member": "In:Ga:Zn = 2:1:1, cooled at 10 K/ps", "note": "Over 5 values, with a standard error of about 4.3. In 4, the form is shallow in r²SCAN, and may ionise in a larger cell. In 2, the form leaves a lasting rearrangement of the film. In 4, the form lies over another that a wider search found at its site. In 5, the form is of a sort that in HSE06 is almost never as stable as charge +1, except in Ga-rich films with no In. In 1, the form relaxes to another structure in HSE06.", "r²SCAN": 26.5, "LAK": 27.3, "HSE06": 27.6}, {"member": "In:Ga:Zn = 3:1:1, cooled at 10 K/ps", "note": "Over 5 values, with a standard error of about 5.4. In 5, the form is shallow in r²SCAN, and may ionise in a larger cell. In 1, the form leaves a lasting rearrangement of the film. In 5, the form is of a sort that in HSE06 is almost never as stable as charge +1, except in Ga-rich films with no In. In 3, the form lies over another that a wider search found at its site.", "r²SCAN": 23.4, "LAK": 24.2, "HSE06": 24.4}], "agreement": {"margin": 7.7, "all methods": {"on_each_member's_sign": {"agree": 4, "disagree": 0}, "on_each_pair's_order": {"agree": 0, "disagree": 0, "too_close_to_tell": 6}}, "LAK against r²SCAN": {"on_each_member's_sign": {"agree": 4, "disagree": 0}, "on_each_pair's_order": {"agree": 0, "disagree": 0, "too_close_to_tell": 6}, "mean_difference": 0.7, "mean_absolute_difference_as_percent_of_the_mean_size": 2.8, "mean_absolute_difference_in_changes_between_members_as_percent_of_their_mean_size": null}, "HSE06 against r²SCAN": {"on_each_member's_sign": {"agree": 4, "disagree": 0}, "on_each_pair's_order": {"agree": 0, "disagree": 0, "too_close_to_tell": 6}, "mean_difference": 1.03, "mean_absolute_difference_as_percent_of_the_mean_size": 4.1, "mean_absolute_difference_in_changes_between_members_as_percent_of_their_mean_size": null}}}, {"quantity": "the mean over a film of the size of ⁶⁷Zn's C_Q at the nearest metal to an H on metal at charge +1, in MHz", "methods_and_checks": ["Plane-wave PAW DFT in VASP 6.6.1, with the potentials In_d, Ga_d_GW, Zn, O and H, at 450 eV, in a periodic amorphous cell of about 72 metal atoms, made self-consistent at the one k-point (¼, ¼, ¼). Each run begins with a rough one in PBEsol, which in a charged cell gives a BRMIX warning, as it starts from neutral atoms. Every run is a single point at a structure that r²SCAN relaxed in our DFT code, in a cell that a learned potential had quenched. A defect's structure is a minimum from a search about one site. It needn't be the lowest there, nor its charge the stable one. The cell has one defect for about 100 O, and a uniform background cancels any charge. Its O are matched to the perfect film's by the least movement, which also names any vacant site, and a distance from the defect is from the nearest of that site and its H. r²SCAN and LAK are meta-GGAs, and HSE06 is a screened hybrid. A quadrupole coupling, as NMR sees it, is C_Q = eQV_zz/h, where V_zz is the largest principal value in size of the electric field gradient at the nucleus, with the atoms at rest and no spin. η is that tensor's asymmetry, from 0 to 1, and near 1 the sign of C_Q means little. Q is 2.85783 for ²H, −25.58 for ¹⁷O, 772 for ¹¹⁵In, 107 for ⁷¹Ga and 122 for ⁶⁷Zn, in mb (Pyykkö, Mol. Phys. 116, 1328, 2018), the last good to 8%. The cores are frozen, so their polarisation is left out. The atoms described are any H, any hydroxyl's O, the nearest metal to any H on metal and, where electrons are trapped, the nearby metal or pair of metals whose spheres gain most s electrons in r²SCAN. Beside an H, those must also match the metals that hold the electrons in our DFT code. If that leaves no O or no metal, the most changed one is added, which is that within 4 Å whose 1s level the defect moves most, up or down. In, Ga and Zn count as bonded to O within 2.65, 2.35 and 2.5 Å, and to H within 2.45, 2.2 and 2.25, and H to O within 1.3. Against PySCF's r²SCAN with all electrons in 11 small molecules, the gradients at In, Ga and Zn were on average 10 to 12% too small with the usual potentials, and 2 to 4% with semicore ones, which free the next s and p shells. With either they were about 4% too small at O, and 3% too large at H. In four cells of amorphous InGaZnO₄, semicore potentials raised In's by 10%, Ga's by 9% and Zn's by 4%. No value here is corrected for that. In five defects' cells with the usual potentials, a cutoff of 600 eV or four k-points moved an element's in r²SCAN by under 1% on average. No larger cell was tried, and no second code has repeated a film. Against seven measured couplings of Zn, Ga and O in crystalline oxides and hydroxides, r²SCAN's median miss was 20%, which misses our bar of 15%, LAK's 20% and HSE06's 18%. r²SCAN's were 20 to 26% too small at three Ga, 43% at the one Zn, and up to 17% too large at three O. With semicore potentials, which we tried afterwards, its median miss was 18%. We found none at In or H, or in a film. Sites with no such form, which can be most of them, give no value. Two sites that lead to one form count once, and a quantity is over those that have it in all its methods. The methods share their atoms, so they can agree on a difference that is only the sample's scatter."], "members": [{"member": "In:Ga:Zn = 0:1:1, cooled at 10 K/ps", "note": "Over 10 values, with a standard error of about 3.6. In 3, the form leaves a lasting rearrangement of the film.", "r²SCAN": 21.8, "LAK": 22.2, "HSE06": 22.6}, {"member": "In:Ga:Zn = 1:1:1, cooled at 10 K/ps", "note": "Over 17 values, with a standard error of about 2.4. In 4, the form leaves a lasting rearrangement of the film. In 1, the form lies over another that a wider search found at its site. In 1, the form relaxes to another structure in HSE06.", "r²SCAN": 21.5, "LAK": 21.8, "HSE06": 22.2}, {"member": "In:Ga:Zn = 2:1:1, cooled at 10 K/ps", "note": "Over 7 values, with a standard error of about 2.0. In 1, the form leaves a lasting rearrangement of the film.", "r²SCAN": 21.2, "LAK": 21.6, "HSE06": 21.8}, {"member": "In:Ga:Zn = 3:1:1, cooled at 10 K/ps", "note": "Over 6 values, with a standard error of about 3.3.", "r²SCAN": 18.9, "LAK": 19.2, "HSE06": 19.3}], "agreement": {"margin": 5.1, "all methods": {"on_each_member's_sign": {"agree": 4, "disagree": 0}, "on_each_pair's_order": {"agree": 0, "disagree": 0, "too_close_to_tell": 6}}, "LAK against r²SCAN": {"on_each_member's_sign": {"agree": 4, "disagree": 0}, "on_each_pair's_order": {"agree": 0, "disagree": 0, "too_close_to_tell": 6}, "mean_difference": 0.35, "mean_absolute_difference_as_percent_of_the_mean_size": 1.7, "mean_absolute_difference_in_changes_between_members_as_percent_of_their_mean_size": null}, "HSE06 against r²SCAN": {"on_each_member's_sign": {"agree": 4, "disagree": 0}, "on_each_pair's_order": {"agree": 0, "disagree": 0, "too_close_to_tell": 6}, "mean_difference": 0.625, "mean_absolute_difference_as_percent_of_the_mean_size": 3.0, "mean_absolute_difference_in_changes_between_members_as_percent_of_their_mean_size": null}}}, {"quantity": "the mean over a film of the size of ⁶⁷Zn's C_Q at the nearest metal to an H on metal at charge −1 (with two electrons trapped on metals), in MHz", "methods_and_checks": ["Plane-wave PAW DFT in VASP 6.6.1, with the potentials In_d, Ga_d_GW, Zn, O and H, at 450 eV, in a periodic amorphous cell of about 72 metal atoms, made self-consistent at the one k-point (¼, ¼, ¼). Each run begins with a rough one in PBEsol, which in a charged cell gives a BRMIX warning, as it starts from neutral atoms. Every run is a single point at a structure that r²SCAN relaxed in our DFT code, in a cell that a learned potential had quenched. A defect's structure is a minimum from a search about one site. It needn't be the lowest there, nor its charge the stable one. The cell has one defect for about 100 O, and a uniform background cancels any charge. Its O are matched to the perfect film's by the least movement, which also names any vacant site, and a distance from the defect is from the nearest of that site and its H. r²SCAN and LAK are meta-GGAs, and HSE06 is a screened hybrid. A quadrupole coupling, as NMR sees it, is C_Q = eQV_zz/h, where V_zz is the largest principal value in size of the electric field gradient at the nucleus, with the atoms at rest and no spin. η is that tensor's asymmetry, from 0 to 1, and near 1 the sign of C_Q means little. Q is 2.85783 for ²H, −25.58 for ¹⁷O, 772 for ¹¹⁵In, 107 for ⁷¹Ga and 122 for ⁶⁷Zn, in mb (Pyykkö, Mol. Phys. 116, 1328, 2018), the last good to 8%. The cores are frozen, so their polarisation is left out. The atoms described are any H, any hydroxyl's O, the nearest metal to any H on metal and, where electrons are trapped, the nearby metal or pair of metals whose spheres gain most s electrons in r²SCAN. Beside an H, those must also match the metals that hold the electrons in our DFT code. If that leaves no O or no metal, the most changed one is added, which is that within 4 Å whose 1s level the defect moves most, up or down. In, Ga and Zn count as bonded to O within 2.65, 2.35 and 2.5 Å, and to H within 2.45, 2.2 and 2.25, and H to O within 1.3. Against PySCF's r²SCAN with all electrons in 11 small molecules, the gradients at In, Ga and Zn were on average 10 to 12% too small with the usual potentials, and 2 to 4% with semicore ones, which free the next s and p shells. With either they were about 4% too small at O, and 3% too large at H. In four cells of amorphous InGaZnO₄, semicore potentials raised In's by 10%, Ga's by 9% and Zn's by 4%. No value here is corrected for that. In five defects' cells with the usual potentials, a cutoff of 600 eV or four k-points moved an element's in r²SCAN by under 1% on average. No larger cell was tried, and no second code has repeated a film. Against seven measured couplings of Zn, Ga and O in crystalline oxides and hydroxides, r²SCAN's median miss was 20%, which misses our bar of 15%, LAK's 20% and HSE06's 18%. r²SCAN's were 20 to 26% too small at three Ga, 43% at the one Zn, and up to 17% too large at three O. With semicore potentials, which we tried afterwards, its median miss was 18%. We found none at In or H, or in a film. Sites with no such form, which can be most of them, give no value. Two sites that lead to one form count once, and a quantity is over those that have it in all its methods. The methods share their atoms, so they can agree on a difference that is only the sample's scatter."], "members": [{"member": "In:Ga:Zn = 0:1:1, cooled at 10 K/ps", "note": "Over 11 values, with a standard error of about 2.1. In 11, the form is of a sort that in HSE06 is almost never as stable as charge +1, except in Ga-rich films with no In. In 4, the form lies over another that a wider search found at its site. In 1, the form leaves a lasting rearrangement of the film. In 1, the form is shallow in r²SCAN, and may ionise in a larger cell. In 1, the form relaxes to another structure in HSE06.", "r²SCAN": 26.5, "LAK": 27.0, "HSE06": 27.3}, {"member": "In:Ga:Zn = 1:1:1, cooled at 10 K/ps", "note": "Over 24 values, with a standard error of about 1.3. In 10, the form is shallow in r²SCAN, and may ionise in a larger cell. In 24, the form is of a sort that in HSE06 is almost never as stable as charge +1, except in Ga-rich films with no In. In 14, the form lies over another that a wider search found at its site. In 4, the form leaves a lasting rearrangement of the film.", "r²SCAN": 19.4, "LAK": 19.7, "HSE06": 20.0}, {"member": "In:Ga:Zn = 2:1:1, cooled at 10 K/ps", "note": "Over 13 values, with a standard error of about 2.3. In 9, the form is shallow in r²SCAN, and may ionise in a larger cell. In 13, the form is of a sort that in HSE06 is almost never as stable as charge +1, except in Ga-rich films with no In. In 2, the form leaves a lasting rearrangement of the film. In 8, the form lies over another that a wider search found at its site.", "r²SCAN": 21.0, "LAK": 21.4, "HSE06": 21.7}, {"member": "In:Ga:Zn = 3:1:1, cooled at 10 K/ps", "note": "Over 14 values, with a standard error of about 1.6. In 14, the form is of a sort that in HSE06 is almost never as stable as charge +1, except in Ga-rich films with no In. In 11, the form is shallow in r²SCAN, and may ionise in a larger cell. In 7, the form lies over another that a wider search found at its site. In 2, the form leaves a lasting rearrangement of the film. In 1, the form relaxes to another structure in HSE06.", "r²SCAN": 18.3, "LAK": 18.6, "HSE06": 18.8}, {"member": "In:Ga:Zn = 4:1:1, cooled at 10 K/ps", "note": "Over 6 values, with a standard error of about 2.2. In 4, the form is shallow in r²SCAN, and may ionise in a larger cell. In 1, the form leaves a lasting rearrangement of the film. In 4, the form lies over another that a wider search found at its site. In 6, the form is of a sort that in HSE06 is almost never as stable as charge +1, except in Ga-rich films with no In.", "r²SCAN": 23.2, "LAK": 23.6, "HSE06": 23.9}], "agreement": {"margin": 3.3, "all methods": {"on_each_member's_sign": {"agree": 5, "disagree": 0}, "on_each_pair's_order": {"agree": 5, "disagree": 0, "too_close_to_tell": 5}}, "LAK against r²SCAN": {"on_each_member's_sign": {"agree": 5, "disagree": 0}, "on_each_pair's_order": {"agree": 5, "disagree": 0, "too_close_to_tell": 5}, "mean_difference": 0.38, "mean_absolute_difference_as_percent_of_the_mean_size": 1.8, "mean_absolute_difference_in_changes_between_members_as_percent_of_their_mean_size": 2.5}, "HSE06 against r²SCAN": {"on_each_member's_sign": {"agree": 5, "disagree": 0}, "on_each_pair's_order": {"agree": 5, "disagree": 0, "too_close_to_tell": 5}, "mean_difference": 0.66, "mean_absolute_difference_as_percent_of_the_mean_size": 3.0, "mean_absolute_difference_in_changes_between_members_as_percent_of_their_mean_size": 3.5}}}, {"quantity": "the mean over a film of the size of ⁷¹Ga's C_Q at a metal with a share of the trapped electrons at charge −1 (with two electrons trapped on metals), in MHz", "methods_and_checks": ["Plane-wave PAW DFT in VASP 6.6.1, with the potentials In_d, Ga_d_GW, Zn, O and H, at 450 eV, in a periodic amorphous cell of about 72 metal atoms, made self-consistent at the one k-point (¼, ¼, ¼). Each run begins with a rough one in PBEsol, which in a charged cell gives a BRMIX warning, as it starts from neutral atoms. Every run is a single point at a structure that r²SCAN relaxed in our DFT code, in a cell that a learned potential had quenched. A defect's structure is a minimum from a search about one site. It needn't be the lowest there, nor its charge the stable one. The cell has one defect for about 100 O, and a uniform background cancels any charge. Its O are matched to the perfect film's by the least movement, which also names any vacant site, and a distance from the defect is from the nearest of that site and its H. r²SCAN and LAK are meta-GGAs, and HSE06 is a screened hybrid. A quadrupole coupling, as NMR sees it, is C_Q = eQV_zz/h, where V_zz is the largest principal value in size of the electric field gradient at the nucleus, with the atoms at rest and no spin. η is that tensor's asymmetry, from 0 to 1, and near 1 the sign of C_Q means little. Q is 2.85783 for ²H, −25.58 for ¹⁷O, 772 for ¹¹⁵In, 107 for ⁷¹Ga and 122 for ⁶⁷Zn, in mb (Pyykkö, Mol. Phys. 116, 1328, 2018), the last good to 8%. The cores are frozen, so their polarisation is left out. The atoms described are any H, any hydroxyl's O, the nearest metal to any H on metal and, where electrons are trapped, the nearby metal or pair of metals whose spheres gain most s electrons in r²SCAN. Beside an H, those must also match the metals that hold the electrons in our DFT code. If that leaves no O or no metal, the most changed one is added, which is that within 4 Å whose 1s level the defect moves most, up or down. In, Ga and Zn count as bonded to O within 2.65, 2.35 and 2.5 Å, and to H within 2.45, 2.2 and 2.25, and H to O within 1.3. Against PySCF's r²SCAN with all electrons in 11 small molecules, the gradients at In, Ga and Zn were on average 10 to 12% too small with the usual potentials, and 2 to 4% with semicore ones, which free the next s and p shells. With either they were about 4% too small at O, and 3% too large at H. In four cells of amorphous InGaZnO₄, semicore potentials raised In's by 10%, Ga's by 9% and Zn's by 4%. No value here is corrected for that. In five defects' cells with the usual potentials, a cutoff of 600 eV or four k-points moved an element's in r²SCAN by under 1% on average. No larger cell was tried, and no second code has repeated a film. Against seven measured couplings of Zn, Ga and O in crystalline oxides and hydroxides, r²SCAN's median miss was 20%, which misses our bar of 15%, LAK's 20% and HSE06's 18%. r²SCAN's were 20 to 26% too small at three Ga, 43% at the one Zn, and up to 17% too large at three O. With semicore potentials, which we tried afterwards, its median miss was 18%. We found none at In or H, or in a film. Sites with no such form, which can be most of them, give no value. Two sites that lead to one form count once, and a quantity is over those that have it in all its methods. The methods share their atoms, so they can agree on a difference that is only the sample's scatter."], "members": [{"member": "In:Ga:Zn = 0:1:1, cooled at 10 K/ps", "note": "Over 28 values, with a standard error of about 1.5. In 28, the form is of a sort that in HSE06 is almost never as stable as charge +1, except in Ga-rich films with no In. In 6, the form lies over another that a wider search found at its site. In 3, the form leaves a lasting rearrangement of the film.", "r²SCAN": 25.3, "LAK": 26.2, "HSE06": 26.4}, {"member": "In:Ga:Zn = 1:1:1, cooled at 10 K/ps", "note": "Over 36 values, with a standard error of about 1.2. In 6, the form leaves a lasting rearrangement of the film. In 28, the form lies over another that a wider search found at its site. In 36, the form is of a sort that in HSE06 is almost never as stable as charge +1, except in Ga-rich films with no In. In 15, the form is shallow in r²SCAN, and may ionise in a larger cell. In 1, the form relaxes to another structure in HSE06.", "r²SCAN": 21.0, "LAK": 22.0, "HSE06": 22.0}, {"member": "In:Ga:Zn = 2:1:1, cooled at 10 K/ps", "note": "Over 21 values, with a standard error of about 1.4. In 12, the form lies over another that a wider search found at its site. In 21, the form is of a sort that in HSE06 is almost never as stable as charge +1, except in Ga-rich films with no In. In 13, the form is shallow in r²SCAN, and may ionise in a larger cell. In 2, the form relaxes to another structure in HSE06. In 3, the form leaves a lasting rearrangement of the film.", "r²SCAN": 21.1, "LAK": 22.1, "HSE06": 22.0}, {"member": "In:Ga:Zn = 3:1:1, cooled at 10 K/ps", "note": "Over 14 values, with a standard error of about 1.9. In 9, the form is shallow in r²SCAN, and may ionise in a larger cell. In 11, the form lies over another that a wider search found at its site. In 14, the form is of a sort that in HSE06 is almost never as stable as charge +1, except in Ga-rich films with no In. In 3, the form leaves a lasting rearrangement of the film. In 1, the form relaxes to another structure in HSE06.", "r²SCAN": 18.8, "LAK": 19.7, "HSE06": 19.4}, {"member": "In:Ga:Zn = 4:1:1, cooled at 10 K/ps", "note": "Over 9 values, with a standard error of about 2.0. In 5, the form is shallow in r²SCAN, and may ionise in a larger cell. In 9, the form is of a sort that in HSE06 is almost never as stable as charge +1, except in Ga-rich films with no In. In 1, the form relaxes to another structure in HSE06. In 5, the form lies over another that a wider search found at its site. In 3, the form leaves a lasting rearrangement of the film.", "r²SCAN": 16.1, "LAK": 16.7, "HSE06": 16.5}, {"member": "In:Ga:Zn = 10:1:1, cooled at 30 K/ps", "note": "Over 7 values, with a standard error of about 5.4. In 5, the form is shallow in r²SCAN, and may ionise in a larger cell. In 5, the form lies over another that a wider search found at its site. In 7, the form is of a sort that in HSE06 is almost never as stable as charge +1, except in Ga-rich films with no In. In 3, the form leaves a lasting rearrangement of the film. In 1, the form relaxes to another structure in HSE06.", "r²SCAN": 20.8, "LAK": 21.3, "HSE06": 21.3}], "agreement": {"margin": 7.6, "all methods": {"on_each_member's_sign": {"agree": 6, "disagree": 0}, "on_each_pair's_order": {"agree": 1, "disagree": 0, "too_close_to_tell": 14}}, "LAK against r²SCAN": {"on_each_member's_sign": {"agree": 6, "disagree": 0}, "on_each_pair's_order": {"agree": 1, "disagree": 0, "too_close_to_tell": 14}, "mean_difference": 0.817, "mean_absolute_difference_as_percent_of_the_mean_size": 4.0, "mean_absolute_difference_in_changes_between_members_as_percent_of_their_mean_size": null}, "HSE06 against r²SCAN": {"on_each_member's_sign": {"agree": 6, "disagree": 0}, "on_each_pair's_order": {"agree": 1, "disagree": 0, "too_close_to_tell": 14}, "mean_difference": 0.75, "mean_absolute_difference_as_percent_of_the_mean_size": 3.7, "mean_absolute_difference_in_changes_between_members_as_percent_of_their_mean_size": null}}}, {"quantity": "the mean over a film of the size of ⁷¹Ga's C_Q at the nearest metal to an H on metal at charge +1, in MHz", "methods_and_checks": ["Plane-wave PAW DFT in VASP 6.6.1, with the potentials In_d, Ga_d_GW, Zn, O and H, at 450 eV, in a periodic amorphous cell of about 72 metal atoms, made self-consistent at the one k-point (¼, ¼, ¼). Each run begins with a rough one in PBEsol, which in a charged cell gives a BRMIX warning, as it starts from neutral atoms. Every run is a single point at a structure that r²SCAN relaxed in our DFT code, in a cell that a learned potential had quenched. A defect's structure is a minimum from a search about one site. It needn't be the lowest there, nor its charge the stable one. The cell has one defect for about 100 O, and a uniform background cancels any charge. Its O are matched to the perfect film's by the least movement, which also names any vacant site, and a distance from the defect is from the nearest of that site and its H. r²SCAN and LAK are meta-GGAs, and HSE06 is a screened hybrid. A quadrupole coupling, as NMR sees it, is C_Q = eQV_zz/h, where V_zz is the largest principal value in size of the electric field gradient at the nucleus, with the atoms at rest and no spin. η is that tensor's asymmetry, from 0 to 1, and near 1 the sign of C_Q means little. Q is 2.85783 for ²H, −25.58 for ¹⁷O, 772 for ¹¹⁵In, 107 for ⁷¹Ga and 122 for ⁶⁷Zn, in mb (Pyykkö, Mol. Phys. 116, 1328, 2018), the last good to 8%. The cores are frozen, so their polarisation is left out. The atoms described are any H, any hydroxyl's O, the nearest metal to any H on metal and, where electrons are trapped, the nearby metal or pair of metals whose spheres gain most s electrons in r²SCAN. Beside an H, those must also match the metals that hold the electrons in our DFT code. If that leaves no O or no metal, the most changed one is added, which is that within 4 Å whose 1s level the defect moves most, up or down. In, Ga and Zn count as bonded to O within 2.65, 2.35 and 2.5 Å, and to H within 2.45, 2.2 and 2.25, and H to O within 1.3. Against PySCF's r²SCAN with all electrons in 11 small molecules, the gradients at In, Ga and Zn were on average 10 to 12% too small with the usual potentials, and 2 to 4% with semicore ones, which free the next s and p shells. With either they were about 4% too small at O, and 3% too large at H. In four cells of amorphous InGaZnO₄, semicore potentials raised In's by 10%, Ga's by 9% and Zn's by 4%. No value here is corrected for that. In five defects' cells with the usual potentials, a cutoff of 600 eV or four k-points moved an element's in r²SCAN by under 1% on average. No larger cell was tried, and no second code has repeated a film. Against seven measured couplings of Zn, Ga and O in crystalline oxides and hydroxides, r²SCAN's median miss was 20%, which misses our bar of 15%, LAK's 20% and HSE06's 18%. r²SCAN's were 20 to 26% too small at three Ga, 43% at the one Zn, and up to 17% too large at three O. With semicore potentials, which we tried afterwards, its median miss was 18%. We found none at In or H, or in a film. Sites with no such form, which can be most of them, give no value. Two sites that lead to one form count once, and a quantity is over those that have it in all its methods. The methods share their atoms, so they can agree on a difference that is only the sample's scatter."], "members": [{"member": "In:Ga:Zn = 0:1:1, cooled at 10 K/ps", "note": "Over 14 values, with a standard error of about 1.6.", "r²SCAN": 17.0, "LAK": 17.0, "HSE06": 17.7}, {"member": "In:Ga:Zn = 1:1:1, cooled at 10 K/ps", "note": "Over 22 values, with a standard error of about 1.0. In 4, the form leaves a lasting rearrangement of the film. In 3, the form lies over another that a wider search found at its site.", "r²SCAN": 14.4, "LAK": 14.4, "HSE06": 14.9}, {"member": "In:Ga:Zn = 2:1:1, cooled at 10 K/ps", "note": "Over 8 values, with a standard error of about 2.3.", "r²SCAN": 18.5, "LAK": 18.6, "HSE06": 19.3}, {"member": "In:Ga:Zn = 3:1:1, cooled at 10 K/ps", "note": "Over 8 values, with a standard error of about 2.9. In 1, the form leaves a lasting rearrangement of the film.", "r²SCAN": 17.1, "LAK": 17.2, "HSE06": 17.6}, {"member": "In:Ga:Zn = 4:1:1, cooled at 10 K/ps", "note": "Over 6 values, with a standard error of about 3.4. In 1, the form lies over another that a wider search found at its site.", "r²SCAN": 17.4, "LAK": 17.5, "HSE06": 18.0}, {"member": "In:Ga:Zn = 10:1:1, cooled at 30 K/ps", "note": "Over 6 values, with a standard error of about 2.1. In 1, the form lies over another that a wider search found at its site. In 2, the form relaxes to another structure in HSE06.", "r²SCAN": 12.4, "LAK": 12.4, "HSE06": 12.8}], "agreement": {"margin": 4.8, "all methods": {"on_each_member's_sign": {"agree": 6, "disagree": 0}, "on_each_pair's_order": {"agree": 2, "disagree": 0, "too_close_to_tell": 13}}, "LAK against r²SCAN": {"on_each_member's_sign": {"agree": 6, "disagree": 0}, "on_each_pair's_order": {"agree": 2, "disagree": 0, "too_close_to_tell": 13}, "mean_difference": 0.05, "mean_absolute_difference_as_percent_of_the_mean_size": 0.3, "mean_absolute_difference_in_changes_between_members_as_percent_of_their_mean_size": null}, "HSE06 against r²SCAN": {"on_each_member's_sign": {"agree": 6, "disagree": 0}, "on_each_pair's_order": {"agree": 2, "disagree": 0, "too_close_to_tell": 13}, "mean_difference": 0.583, "mean_absolute_difference_as_percent_of_the_mean_size": 3.6, "mean_absolute_difference_in_changes_between_members_as_percent_of_their_mean_size": null}}}, {"quantity": "the mean over a film of the size of ⁷¹Ga's C_Q at the nearest metal to an H on metal at charge −1 (with two electrons trapped on metals), in MHz", "methods_and_checks": ["Plane-wave PAW DFT in VASP 6.6.1, with the potentials In_d, Ga_d_GW, Zn, O and H, at 450 eV, in a periodic amorphous cell of about 72 metal atoms, made self-consistent at the one k-point (¼, ¼, ¼). Each run begins with a rough one in PBEsol, which in a charged cell gives a BRMIX warning, as it starts from neutral atoms. Every run is a single point at a structure that r²SCAN relaxed in our DFT code, in a cell that a learned potential had quenched. A defect's structure is a minimum from a search about one site. It needn't be the lowest there, nor its charge the stable one. The cell has one defect for about 100 O, and a uniform background cancels any charge. Its O are matched to the perfect film's by the least movement, which also names any vacant site, and a distance from the defect is from the nearest of that site and its H. r²SCAN and LAK are meta-GGAs, and HSE06 is a screened hybrid. A quadrupole coupling, as NMR sees it, is C_Q = eQV_zz/h, where V_zz is the largest principal value in size of the electric field gradient at the nucleus, with the atoms at rest and no spin. η is that tensor's asymmetry, from 0 to 1, and near 1 the sign of C_Q means little. Q is 2.85783 for ²H, −25.58 for ¹⁷O, 772 for ¹¹⁵In, 107 for ⁷¹Ga and 122 for ⁶⁷Zn, in mb (Pyykkö, Mol. Phys. 116, 1328, 2018), the last good to 8%. The cores are frozen, so their polarisation is left out. The atoms described are any H, any hydroxyl's O, the nearest metal to any H on metal and, where electrons are trapped, the nearby metal or pair of metals whose spheres gain most s electrons in r²SCAN. Beside an H, those must also match the metals that hold the electrons in our DFT code. If that leaves no O or no metal, the most changed one is added, which is that within 4 Å whose 1s level the defect moves most, up or down. In, Ga and Zn count as bonded to O within 2.65, 2.35 and 2.5 Å, and to H within 2.45, 2.2 and 2.25, and H to O within 1.3. Against PySCF's r²SCAN with all electrons in 11 small molecules, the gradients at In, Ga and Zn were on average 10 to 12% too small with the usual potentials, and 2 to 4% with semicore ones, which free the next s and p shells. With either they were about 4% too small at O, and 3% too large at H. In four cells of amorphous InGaZnO₄, semicore potentials raised In's by 10%, Ga's by 9% and Zn's by 4%. No value here is corrected for that. In five defects' cells with the usual potentials, a cutoff of 600 eV or four k-points moved an element's in r²SCAN by under 1% on average. No larger cell was tried, and no second code has repeated a film. Against seven measured couplings of Zn, Ga and O in crystalline oxides and hydroxides, r²SCAN's median miss was 20%, which misses our bar of 15%, LAK's 20% and HSE06's 18%. r²SCAN's were 20 to 26% too small at three Ga, 43% at the one Zn, and up to 17% too large at three O. With semicore potentials, which we tried afterwards, its median miss was 18%. We found none at In or H, or in a film. Sites with no such form, which can be most of them, give no value. Two sites that lead to one form count once, and a quantity is over those that have it in all its methods. The methods share their atoms, so they can agree on a difference that is only the sample's scatter."], "members": [{"member": "In:Ga:Zn = 0:1:1, cooled at 10 K/ps", "note": "Over 12 values, with a standard error of about 1.7. In 4, the form lies over another that a wider search found at its site. In 12, the form is of a sort that in HSE06 is almost never as stable as charge +1, except in Ga-rich films with no In. In 2, the form is shallow in r²SCAN, and may ionise in a larger cell. In 2, the form leaves a lasting rearrangement of the film.", "r²SCAN": 18.7, "LAK": 18.7, "HSE06": 19.3}, {"member": "In:Ga:Zn = 1:1:1, cooled at 10 K/ps", "note": "Over 24 values, with a standard error of about 1.6. In 7, the form leaves a lasting rearrangement of the film. In 16, the form lies over another that a wider search found at its site. In 24, the form is of a sort that in HSE06 is almost never as stable as charge +1, except in Ga-rich films with no In. In 16, the form is shallow in r²SCAN, and may ionise in a larger cell. In 1, the form relaxes to another structure in HSE06.", "r²SCAN": 20.4, "LAK": 20.5, "HSE06": 20.9}, {"member": "In:Ga:Zn = 2:1:1, cooled at 10 K/ps", "note": "Over 10 values, with a standard error of about 1.7. In 9, the form is shallow in r²SCAN, and may ionise in a larger cell. In 2, the form leaves a lasting rearrangement of the film. In 8, the form lies over another that a wider search found at its site. In 10, the form is of a sort that in HSE06 is almost never as stable as charge +1, except in Ga-rich films with no In. In 3, the form relaxes to another structure in HSE06.", "r²SCAN": 20.5, "LAK": 20.6, "HSE06": 21.4}, {"member": "In:Ga:Zn = 3:1:1, cooled at 10 K/ps", "note": "Over 5 values, with a standard error of about 2.3. In 3, the form is shallow in r²SCAN, and may ionise in a larger cell. In 5, the form is of a sort that in HSE06 is almost never as stable as charge +1, except in Ga-rich films with no In. In 1, the form leaves a lasting rearrangement of the film. In 4, the form lies over another that a wider search found at its site.", "r²SCAN": 17.6, "LAK": 17.6, "HSE06": 18.1}, {"member": "In:Ga:Zn = 4:1:1, cooled at 10 K/ps", "note": "Over 4 values, with a standard error of about 5.0. In 3, the form is shallow in r²SCAN, and may ionise in a larger cell. In 4, the form is of a sort that in HSE06 is almost never as stable as charge +1, except in Ga-rich films with no In. In 1, the form relaxes to another structure in HSE06. In 1, the form lies over another that a wider search found at its site.", "r²SCAN": 16.5, "LAK": 16.6, "HSE06": 17.1}], "agreement": {"margin": 7.1, "all methods": {"on_each_member's_sign": {"agree": 5, "disagree": 0}, "on_each_pair's_order": {"agree": 0, "disagree": 0, "too_close_to_tell": 10}}, "LAK against r²SCAN": {"on_each_member's_sign": {"agree": 5, "disagree": 0}, "on_each_pair's_order": {"agree": 0, "disagree": 0, "too_close_to_tell": 10}, "mean_difference": 0.06, "mean_absolute_difference_as_percent_of_the_mean_size": 0.3, "mean_absolute_difference_in_changes_between_members_as_percent_of_their_mean_size": null}, "HSE06 against r²SCAN": {"on_each_member's_sign": {"agree": 5, "disagree": 0}, "on_each_pair's_order": {"agree": 0, "disagree": 0, "too_close_to_tell": 10}, "mean_difference": 0.62, "mean_absolute_difference_as_percent_of_the_mean_size": 3.3, "mean_absolute_difference_in_changes_between_members_as_percent_of_their_mean_size": null}}}, {"quantity": "the mean over a film of the size of ¹¹⁵In's C_Q at a metal with a share of the trapped electrons at charge −1 (with two electrons trapped on metals), in MHz", "methods_and_checks": ["Plane-wave PAW DFT in VASP 6.6.1, with the potentials In_d, Ga_d_GW, Zn, O and H, at 450 eV, in a periodic amorphous cell of about 72 metal atoms, made self-consistent at the one k-point (¼, ¼, ¼). Each run begins with a rough one in PBEsol, which in a charged cell gives a BRMIX warning, as it starts from neutral atoms. Every run is a single point at a structure that r²SCAN relaxed in our DFT code, in a cell that a learned potential had quenched. A defect's structure is a minimum from a search about one site. It needn't be the lowest there, nor its charge the stable one. The cell has one defect for about 100 O, and a uniform background cancels any charge. Its O are matched to the perfect film's by the least movement, which also names any vacant site, and a distance from the defect is from the nearest of that site and its H. r²SCAN and LAK are meta-GGAs, and HSE06 is a screened hybrid. A quadrupole coupling, as NMR sees it, is C_Q = eQV_zz/h, where V_zz is the largest principal value in size of the electric field gradient at the nucleus, with the atoms at rest and no spin. η is that tensor's asymmetry, from 0 to 1, and near 1 the sign of C_Q means little. Q is 2.85783 for ²H, −25.58 for ¹⁷O, 772 for ¹¹⁵In, 107 for ⁷¹Ga and 122 for ⁶⁷Zn, in mb (Pyykkö, Mol. Phys. 116, 1328, 2018), the last good to 8%. The cores are frozen, so their polarisation is left out. The atoms described are any H, any hydroxyl's O, the nearest metal to any H on metal and, where electrons are trapped, the nearby metal or pair of metals whose spheres gain most s electrons in r²SCAN. Beside an H, those must also match the metals that hold the electrons in our DFT code. If that leaves no O or no metal, the most changed one is added, which is that within 4 Å whose 1s level the defect moves most, up or down. In, Ga and Zn count as bonded to O within 2.65, 2.35 and 2.5 Å, and to H within 2.45, 2.2 and 2.25, and H to O within 1.3. Against PySCF's r²SCAN with all electrons in 11 small molecules, the gradients at In, Ga and Zn were on average 10 to 12% too small with the usual potentials, and 2 to 4% with semicore ones, which free the next s and p shells. With either they were about 4% too small at O, and 3% too large at H. In four cells of amorphous InGaZnO₄, semicore potentials raised In's by 10%, Ga's by 9% and Zn's by 4%. No value here is corrected for that. In five defects' cells with the usual potentials, a cutoff of 600 eV or four k-points moved an element's in r²SCAN by under 1% on average. No larger cell was tried, and no second code has repeated a film. Against seven measured couplings of Zn, Ga and O in crystalline oxides and hydroxides, r²SCAN's median miss was 20%, which misses our bar of 15%, LAK's 20% and HSE06's 18%. r²SCAN's were 20 to 26% too small at three Ga, 43% at the one Zn, and up to 17% too large at three O. With semicore potentials, which we tried afterwards, its median miss was 18%. We found none at In or H, or in a film. Sites with no such form, which can be most of them, give no value. Two sites that lead to one form count once, and a quantity is over those that have it in all its methods. The methods share their atoms, so they can agree on a difference that is only the sample's scatter."], "members": [{"member": "In:Ga:Zn = 1:1:1, cooled at 10 K/ps", "note": "Over 50 values, with a standard error of about 15. In 31, the form is shallow in r²SCAN, and may ionise in a larger cell. In 50, the form is of a sort that in HSE06 is almost never as stable as charge +1, except in Ga-rich films with no In. In 30, the form lies over another that a wider search found at its site. In 9, the form leaves a lasting rearrangement of the film. In 3, the form relaxes to another structure in HSE06.", "r²SCAN": 275.0, "LAK": 284.0, "HSE06": 293.0}, {"member": "In:Ga:Zn = 2:1:1, cooled at 10 K/ps", "note": "Over 33 values, with a standard error of about 11. In 27, the form is shallow in r²SCAN, and may ionise in a larger cell. In 18, the form lies over another that a wider search found at its site. In 33, the form is of a sort that in HSE06 is almost never as stable as charge +1, except in Ga-rich films with no In. In 5, the form leaves a lasting rearrangement of the film. In 1, the form relaxes to another structure in HSE06.", "r²SCAN": 262.0, "LAK": 270.0, "HSE06": 279.0}, {"member": "In:Ga:Zn = 3:1:1, cooled at 10 K/ps", "note": "Over 33 values, with a standard error of about 16. In 24, the form is shallow in r²SCAN, and may ionise in a larger cell. In 33, the form is of a sort that in HSE06 is almost never as stable as charge +1, except in Ga-rich films with no In. In 17, the form lies over another that a wider search found at its site. In 4, the form leaves a lasting rearrangement of the film.", "r²SCAN": 269.0, "LAK": 277.0, "HSE06": 286.0}, {"member": "In:Ga:Zn = 4:1:1, cooled at 10 K/ps", "note": "Over 33 values, with a standard error of about 12. In 24, the form is shallow in r²SCAN, and may ionise in a larger cell. In 33, the form is of a sort that in HSE06 is almost never as stable as charge +1, except in Ga-rich films with no In. In 3, the form relaxes to another structure in HSE06. In 19, the form lies over another that a wider search found at its site. In 9, the form leaves a lasting rearrangement of the film.", "r²SCAN": 239.0, "LAK": 247.0, "HSE06": 254.0}, {"member": "In:Ga:Zn = 10:1:1, cooled at 30 K/ps", "note": "Over 32 values, with a standard error of about 14. In 30, the form is shallow in r²SCAN, and may ionise in a larger cell. In 32, the form is of a sort that in HSE06 is almost never as stable as charge +1, except in Ga-rich films with no In. In 14, the form lies over another that a wider search found at its site. In 6, the form leaves a lasting rearrangement of the film. In 1, the form relaxes to another structure in HSE06.", "r²SCAN": 226.0, "LAK": 233.0, "HSE06": 241.0}], "agreement": {"margin": 22.0, "all methods": {"on_each_member's_sign": {"agree": 5, "disagree": 0}, "on_each_pair's_order": {"agree": 6, "disagree": 0, "too_close_to_tell": 4}}, "LAK against r²SCAN": {"on_each_member's_sign": {"agree": 5, "disagree": 0}, "on_each_pair's_order": {"agree": 6, "disagree": 0, "too_close_to_tell": 4}, "mean_difference": 8.0, "mean_absolute_difference_as_percent_of_the_mean_size": 3.1, "mean_absolute_difference_in_changes_between_members_as_percent_of_their_mean_size": 3.1}, "HSE06 against r²SCAN": {"on_each_member's_sign": {"agree": 5, "disagree": 0}, "on_each_pair's_order": {"agree": 6, "disagree": 0, "too_close_to_tell": 4}, "mean_difference": 16.4, "mean_absolute_difference_as_percent_of_the_mean_size": 6.5, "mean_absolute_difference_in_changes_between_members_as_percent_of_their_mean_size": 6.2}}}, {"quantity": "the mean over a film of the size of ¹¹⁵In's C_Q at the nearest metal to an H on metal at charge +1, in MHz", "methods_and_checks": ["Plane-wave PAW DFT in VASP 6.6.1, with the potentials In_d, Ga_d_GW, Zn, O and H, at 450 eV, in a periodic amorphous cell of about 72 metal atoms, made self-consistent at the one k-point (¼, ¼, ¼). Each run begins with a rough one in PBEsol, which in a charged cell gives a BRMIX warning, as it starts from neutral atoms. Every run is a single point at a structure that r²SCAN relaxed in our DFT code, in a cell that a learned potential had quenched. A defect's structure is a minimum from a search about one site. It needn't be the lowest there, nor its charge the stable one. The cell has one defect for about 100 O, and a uniform background cancels any charge. Its O are matched to the perfect film's by the least movement, which also names any vacant site, and a distance from the defect is from the nearest of that site and its H. r²SCAN and LAK are meta-GGAs, and HSE06 is a screened hybrid. A quadrupole coupling, as NMR sees it, is C_Q = eQV_zz/h, where V_zz is the largest principal value in size of the electric field gradient at the nucleus, with the atoms at rest and no spin. η is that tensor's asymmetry, from 0 to 1, and near 1 the sign of C_Q means little. Q is 2.85783 for ²H, −25.58 for ¹⁷O, 772 for ¹¹⁵In, 107 for ⁷¹Ga and 122 for ⁶⁷Zn, in mb (Pyykkö, Mol. Phys. 116, 1328, 2018), the last good to 8%. The cores are frozen, so their polarisation is left out. The atoms described are any H, any hydroxyl's O, the nearest metal to any H on metal and, where electrons are trapped, the nearby metal or pair of metals whose spheres gain most s electrons in r²SCAN. Beside an H, those must also match the metals that hold the electrons in our DFT code. If that leaves no O or no metal, the most changed one is added, which is that within 4 Å whose 1s level the defect moves most, up or down. In, Ga and Zn count as bonded to O within 2.65, 2.35 and 2.5 Å, and to H within 2.45, 2.2 and 2.25, and H to O within 1.3. Against PySCF's r²SCAN with all electrons in 11 small molecules, the gradients at In, Ga and Zn were on average 10 to 12% too small with the usual potentials, and 2 to 4% with semicore ones, which free the next s and p shells. With either they were about 4% too small at O, and 3% too large at H. In four cells of amorphous InGaZnO₄, semicore potentials raised In's by 10%, Ga's by 9% and Zn's by 4%. No value here is corrected for that. In five defects' cells with the usual potentials, a cutoff of 600 eV or four k-points moved an element's in r²SCAN by under 1% on average. No larger cell was tried, and no second code has repeated a film. Against seven measured couplings of Zn, Ga and O in crystalline oxides and hydroxides, r²SCAN's median miss was 20%, which misses our bar of 15%, LAK's 20% and HSE06's 18%. r²SCAN's were 20 to 26% too small at three Ga, 43% at the one Zn, and up to 17% too large at three O. With semicore potentials, which we tried afterwards, its median miss was 18%. We found none at In or H, or in a film. Sites with no such form, which can be most of them, give no value. Two sites that lead to one form count once, and a quantity is over those that have it in all its methods. The methods share their atoms, so they can agree on a difference that is only the sample's scatter."], "members": [{"member": "In:Ga:Zn = 1:1:1, cooled at 10 K/ps", "note": "Over 9 values, with a standard error of about 32. In 2, the form leaves a lasting rearrangement of the film. In 1, the form relaxes to another structure in HSE06.", "r²SCAN": 257.0, "LAK": 254.0, "HSE06": 268.0}, {"member": "In:Ga:Zn = 2:1:1, cooled at 10 K/ps", "note": "Over 9 values, with a standard error of about 38. In 3, the form leaves a lasting rearrangement of the film.", "r²SCAN": 247.0, "LAK": 244.0, "HSE06": 259.0}, {"member": "In:Ga:Zn = 3:1:1, cooled at 10 K/ps", "note": "Over 10 values, with a standard error of about 31. In 3, the form leaves a lasting rearrangement of the film.", "r²SCAN": 199.0, "LAK": 197.0, "HSE06": 211.0}, {"member": "In:Ga:Zn = 4:1:1, cooled at 10 K/ps", "note": "Over 14 values, with a standard error of about 26. In 1, the form leaves a lasting rearrangement of the film.", "r²SCAN": 224.0, "LAK": 222.0, "HSE06": 235.0}, {"member": "In:Ga:Zn = 10:1:1, cooled at 30 K/ps", "note": "Over 15 values, with a standard error of about 25.", "r²SCAN": 196.0, "LAK": 194.0, "HSE06": 205.0}], "agreement": {"margin": 54.0, "all methods": {"on_each_member's_sign": {"agree": 5, "disagree": 0}, "on_each_pair's_order": {"agree": 2, "disagree": 0, "too_close_to_tell": 8}}, "LAK against r²SCAN": {"on_each_member's_sign": {"agree": 5, "disagree": 0}, "on_each_pair's_order": {"agree": 2, "disagree": 0, "too_close_to_tell": 8}, "mean_difference": -2.4, "mean_absolute_difference_as_percent_of_the_mean_size": 1.1, "mean_absolute_difference_in_changes_between_members_as_percent_of_their_mean_size": null}, "HSE06 against r²SCAN": {"on_each_member's_sign": {"agree": 5, "disagree": 0}, "on_each_pair's_order": {"agree": 2, "disagree": 0, "too_close_to_tell": 8}, "mean_difference": 11.0, "mean_absolute_difference_as_percent_of_the_mean_size": 4.9, "mean_absolute_difference_in_changes_between_members_as_percent_of_their_mean_size": null}}}, {"quantity": "the mean over a film of the size of ¹¹⁵In's C_Q at the nearest metal to an H on metal at charge −1 (with two electrons trapped on metals), in MHz", "methods_and_checks": ["Plane-wave PAW DFT in VASP 6.6.1, with the potentials In_d, Ga_d_GW, Zn, O and H, at 450 eV, in a periodic amorphous cell of about 72 metal atoms, made self-consistent at the one k-point (¼, ¼, ¼). Each run begins with a rough one in PBEsol, which in a charged cell gives a BRMIX warning, as it starts from neutral atoms. Every run is a single point at a structure that r²SCAN relaxed in our DFT code, in a cell that a learned potential had quenched. A defect's structure is a minimum from a search about one site. It needn't be the lowest there, nor its charge the stable one. The cell has one defect for about 100 O, and a uniform background cancels any charge. Its O are matched to the perfect film's by the least movement, which also names any vacant site, and a distance from the defect is from the nearest of that site and its H. r²SCAN and LAK are meta-GGAs, and HSE06 is a screened hybrid. A quadrupole coupling, as NMR sees it, is C_Q = eQV_zz/h, where V_zz is the largest principal value in size of the electric field gradient at the nucleus, with the atoms at rest and no spin. η is that tensor's asymmetry, from 0 to 1, and near 1 the sign of C_Q means little. Q is 2.85783 for ²H, −25.58 for ¹⁷O, 772 for ¹¹⁵In, 107 for ⁷¹Ga and 122 for ⁶⁷Zn, in mb (Pyykkö, Mol. Phys. 116, 1328, 2018), the last good to 8%. The cores are frozen, so their polarisation is left out. The atoms described are any H, any hydroxyl's O, the nearest metal to any H on metal and, where electrons are trapped, the nearby metal or pair of metals whose spheres gain most s electrons in r²SCAN. Beside an H, those must also match the metals that hold the electrons in our DFT code. If that leaves no O or no metal, the most changed one is added, which is that within 4 Å whose 1s level the defect moves most, up or down. In, Ga and Zn count as bonded to O within 2.65, 2.35 and 2.5 Å, and to H within 2.45, 2.2 and 2.25, and H to O within 1.3. Against PySCF's r²SCAN with all electrons in 11 small molecules, the gradients at In, Ga and Zn were on average 10 to 12% too small with the usual potentials, and 2 to 4% with semicore ones, which free the next s and p shells. With either they were about 4% too small at O, and 3% too large at H. In four cells of amorphous InGaZnO₄, semicore potentials raised In's by 10%, Ga's by 9% and Zn's by 4%. No value here is corrected for that. In five defects' cells with the usual potentials, a cutoff of 600 eV or four k-points moved an element's in r²SCAN by under 1% on average. No larger cell was tried, and no second code has repeated a film. Against seven measured couplings of Zn, Ga and O in crystalline oxides and hydroxides, r²SCAN's median miss was 20%, which misses our bar of 15%, LAK's 20% and HSE06's 18%. r²SCAN's were 20 to 26% too small at three Ga, 43% at the one Zn, and up to 17% too large at three O. With semicore potentials, which we tried afterwards, its median miss was 18%. We found none at In or H, or in a film. Sites with no such form, which can be most of them, give no value. Two sites that lead to one form count once, and a quantity is over those that have it in all its methods. The methods share their atoms, so they can agree on a difference that is only the sample's scatter."], "members": [{"member": "In:Ga:Zn = 1:1:1, cooled at 10 K/ps", "note": "Over 16 values, with a standard error of about 23. In 9, the form is shallow in r²SCAN, and may ionise in a larger cell. In 13, the form lies over another that a wider search found at its site. In 16, the form is of a sort that in HSE06 is almost never as stable as charge +1, except in Ga-rich films with no In. In 2, the form leaves a lasting rearrangement of the film.", "r²SCAN": 295.0, "LAK": 292.0, "HSE06": 308.0}, {"member": "In:Ga:Zn = 2:1:1, cooled at 10 K/ps", "note": "Over 10 values, with a standard error of about 33. In 7, the form is shallow in r²SCAN, and may ionise in a larger cell. In 4, the form lies over another that a wider search found at its site. In 10, the form is of a sort that in HSE06 is almost never as stable as charge +1, except in Ga-rich films with no In. In 2, the form leaves a lasting rearrangement of the film.", "r²SCAN": 290.0, "LAK": 288.0, "HSE06": 303.0}, {"member": "In:Ga:Zn = 3:1:1, cooled at 10 K/ps", "note": "Over 11 values, with a standard error of about 23. In 9, the form is shallow in r²SCAN, and may ionise in a larger cell. In 11, the form is of a sort that in HSE06 is almost never as stable as charge +1, except in Ga-rich films with no In. In 6, the form lies over another that a wider search found at its site. In 1, the form leaves a lasting rearrangement of the film.", "r²SCAN": 285.0, "LAK": 284.0, "HSE06": 298.0}, {"member": "In:Ga:Zn = 4:1:1, cooled at 10 K/ps", "note": "Over 13 values, with a standard error of about 32. In 9, the form is shallow in r²SCAN, and may ionise in a larger cell. In 8, the form lies over another that a wider search found at its site. In 13, the form is of a sort that in HSE06 is almost never as stable as charge +1, except in Ga-rich films with no In. In 5, the form leaves a lasting rearrangement of the film. In 1, the form relaxes to another structure in HSE06.", "r²SCAN": 271.0, "LAK": 269.0, "HSE06": 284.0}, {"member": "In:Ga:Zn = 10:1:1, cooled at 30 K/ps", "note": "Over 18 values, with a standard error of about 27. In 17, the form is shallow in r²SCAN, and may ionise in a larger cell. In 9, the form lies over another that a wider search found at its site. In 18, the form is of a sort that in HSE06 is almost never as stable as charge +1, except in Ga-rich films with no In. In 4, the form leaves a lasting rearrangement of the film. In 1, the form relaxes to another structure in HSE06.", "r²SCAN": 259.0, "LAK": 257.0, "HSE06": 271.0}], "agreement": {"margin": 46.0, "all methods": {"on_each_member's_sign": {"agree": 5, "disagree": 0}, "on_each_pair's_order": {"agree": 0, "disagree": 0, "too_close_to_tell": 10}}, "LAK against r²SCAN": {"on_each_member's_sign": {"agree": 5, "disagree": 0}, "on_each_pair's_order": {"agree": 0, "disagree": 0, "too_close_to_tell": 10}, "mean_difference": -2.0, "mean_absolute_difference_as_percent_of_the_mean_size": 0.7, "mean_absolute_difference_in_changes_between_members_as_percent_of_their_mean_size": null}, "HSE06 against r²SCAN": {"on_each_member's_sign": {"agree": 5, "disagree": 0}, "on_each_pair's_order": {"agree": 0, "disagree": 0, "too_close_to_tell": 10}, "mean_difference": 12.8, "mean_absolute_difference_as_percent_of_the_mean_size": 4.6, "mean_absolute_difference_in_changes_between_members_as_percent_of_their_mean_size": null}}}]}